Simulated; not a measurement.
{"material": "amorphous Hf₄₉Zr₃₅Si₁₆ oxide", "family": "amorphous high-κ oxides", "design": {"base": "Hf", "second": "Zr", "second_percent": 35, "third": "Si", "third_percent": 16, "fourth": null, "fourth_percent": 0, "nitrogen": 0}, "nominal_atomic_percent": {"Hf": 16.33, "O": 66.67, "Si": 5.33, "Zr": 11.67}, "method": "The learned potential PET-MAD-S 1.6 cooled 6 melts of about 100 atoms (starting temperature 4300 to 4500 K) at 94 to 99 K/ps, with its pressure corrected to DFT's, to 45% of their starting temperature, and then to 300 K in a few ps. r²SCAN+rVV10 then relaxed each glass's atoms and volume at 0 K. Springs kept the hot anions from pairing. So fast a quench leaves more disorder than a real glass has, and the composition may really crystallise or unmix. VASP then calculated the cells in r²SCAN+rVV10 at one k-point, without spin. A cell counts as relaxed if no force is over 0.15 eV/Å. A learned potential proposes how the ions follow a strain or a field, and directions in which it slides are pinned. That can leave one cell's modulus a fifth too high. The moduli are Voigt's averages, an upper bound. Neighbours are counted within 1.32 times the cation's usual distance to its three nearest anions, and their means are over the cations. The mean bond length averages each kind of bond's median. The formation energy is from the elements' crystals and molecules, whose runs had their own cutoff and k-meshes, with no correction. The electrons' responses are plain r²SCAN's. The spectrum is of independent electrons on a finer mesh, with the empty bands raised by HSE06's shift. Tauc's line is fitted where α is 30,000 to 200,000 per cm, and no gap is given where it ends well below the cells' lowest transitions. The index is at 633 nm, from ε∞ in a finite field, with that spectrum's dispersion.", "check_against_measurements": {"summary": "Against measurements on dense films and bulk glasses of oxides and oxynitrides, this method's mean error, and its root-mean-square error in a change, were: density 1% low and 5% (45 cases); Young's modulus 18% low and 21% (29 cases); index 1% high and 3% (34 cases); dielectric constant κ 3% low and 37% (76 cases); Tauc gap 13% low and 23% (31 cases, and 1 with no value). Over amorphous materials of all sorts, they were 1% high and 2% for 50 bond lengths, and 1% high and 13% for 53 coordination numbers. No formation energy or thermal conductivity was compared.", "properties": {"density": {"bar": "met", "least_change_taken_as_resolved": "12%"}, "Young's modulus": {"bar": "missed, with an error in a change of 21% (23% among films), against a bar of 11% and 64% for predicting no change", "least_change_taken_as_resolved": "26%"}, "refractive index": {"bar": "missed, with an error in a change of 4.1% among films, against a bar of 3.5% and 19% for predicting no change", "least_change_taken_as_resolved": "7%"}, "dielectric constant κ": {"bar": "missed, with an error in a change of 37% (45% among films), against a bar of 15% and 90% for predicting no change", "least_change_taken_as_resolved": "57%"}, "Tauc gap": {"bar": "missed, with an error in a change of 23%, against a bar of 9% and 39% for predicting no change", "least_change_taken_as_resolved": "26%"}, "mean bond length": {"bar": "missed, with an error in a change of 2.7% among films, against a bar of 2% and 22% for predicting no change", "least_change_taken_as_resolved": "4%"}, "mean coordination number": {"bar": "missed, with an error in a change of 13% (15% among films), against a bar of 10% and 69% for predicting no change", "least_change_taken_as_resolved": "17%"}}}, "known_limit": "In the comparison with measurements, five of nine films with much La or Zr had a calculated κ of 1.6 to 1.8 times the measured one, though two of LaLuO₃ had a third too little. So a rise in κ that comes from adding either may not be real.", "density_g_per_cm3": {"mean": 6.955, "standard_error": 0.071, "cells": 6}, "youngs_modulus_gpa": {"mean": 127.242, "standard_error": 6.424, "cells": 6}, "refractive_index": {"mean": 2.046, "standard_error": 0.013, "cells": 4}, "static_dielectric_constant": {"mean": 18.179, "standard_error": 1.06, "cells": 4}, "tauc_gap_ev": {"mean": 5.33, "standard_error": 0.088, "cells": 4}, "mean_coordination": {"mean": 6.03, "standard_error": 0.038, "cells": 6}, "mean_bond_length_angstrom": {"mean": 2.061, "standard_error": 0.005, "cells": 6}, "formation_energy_ev_per_atom": {"mean": -3.567, "standard_error": 0.006, "cells": 6}, "reuss_lower_bound_on_youngs_modulus_gpa": 115.66, "neighbours": {"Hf": {"O": {"number": 6.429, "median_distance_angstrom": 2.105}}, "O": {"Hf": {"number": 1.575, "median_distance_angstrom": 2.105}, "Si": {"number": 0.325, "median_distance_angstrom": 1.635}, "Zr": {"number": 1.115, "median_distance_angstrom": 2.125}}, "Si": {"O": {"number": 4.062, "median_distance_angstrom": 1.635}}, "Zr": {"O": {"number": 6.371, "median_distance_angstrom": 2.125}}}, "spectrum": {"note": "Near and below the gap it includes the defect states that so fast a quench leaves.", "photon_energy_ev": [4.3, 4.8, 5.3, 5.8, 6.3, 6.8, 7.3, 7.8, 8.3], "epsilon_2": [0.0, 0.001, 0.037, 0.316, 1.18, 2.476, 3.772, 4.658, 4.947]}, "notes_on_the_results": {"remarks": ["HSE06's highest filled and lowest empty levels at Γ, which may be a defect's, lie 5.14, 5.33, 4.71, 5.31 eV apart in the cells. It puts the six levels on each side of the gap 1.15 eV further apart, on average, than r²SCAN does.", "Tauc's line is fitted to the cells' mean r²SCAN spectrum of independent electrons, raised by that much, where α is 30,000 to 200,000 cm⁻¹. α first reaches 10,000 cm⁻¹ at 5.50 eV and 100,000 cm⁻¹ at 6.15 eV.", "The cells' own indices are 2.046, 2.027, 2.081, 2.030, and those cells' mean density is 6.961 g/cm³."]}, "run_times": ["melt and quench on the learned potential PET-MAD-S 1.6 (with VASP's single points, to correct its pressure), 6 runs (99 to 102 atoms): 3,709 to 6,265 s each on 4 vCPUs (AMD EPYC, Intel Xeon).", "r²SCAN+rVV10 relaxation in VASP, 6 runs (99 to 102 atoms): 245 to 2,079 s each on 16 vCPUs (AMD EPYC, Intel Xeon).", "r²SCAN response to a field in VASP, 4 runs (99 to 102 atoms): 1,450 to 2,918 s each on 16 vCPUs (AMD EPYC, Intel Xeon).", "r²SCAN+rVV10 force constants in VASP, 4 runs (99 to 102 atoms): 505 to 747 s each on 16 vCPUs (AMD EPYC, Intel Xeon).", "r²SCAN+rVV10 elastic constants in VASP, 6 runs (99 to 102 atoms): 978 to 1,506 s each on 16 vCPUs (AMD EPYC, Intel Xeon).", "HSE06 levels in VASP, 4 runs (99 to 102 atoms): 139 to 311 s each on 16 vCPUs (AMD EPYC, Intel Xeon).", "r²SCAN optical spectrum in VASP, 4 runs (99 to 102 atoms): 488 to 887 s each on 16 vCPUs (AMD EPYC, Intel Xeon)."]}